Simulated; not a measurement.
{"series": "Light atoms in amorphous Ta₇₅Si₂₅", "what_changes": "the guest", "about": "These values are gathered from the members' own records, and the series may have further members that aren't given here. A pair of members is compared in the methods that have both. The methods disagree on it if two put it in opposite orders, each by more than any stated margin, and it's otherwise too close to tell if one is within that margin. Signs are counted likewise. A percentage is null where the mean size is within the margin. Agreement between methods doesn't show that they're right.", "quantities": [{"quantity": "the solution energy at a cell's lowest site, from the element's gas (or diamond, or α-boron), in eV", "methods_and_checks": [{"for": ["H"], "about": "Plane-wave PAW DFT in VASP 6.6.1, as means over periodic cells of 100 to 120 atoms that learned potentials quenched. The learned potential PET-MAD-S 1.6 mapped the guest's sites and hops. r²SCAN chose among them, and relaxed the lowest site and the highest saddle. PBEsol and RPBE are single points on those structures, scaled to their own volumes of the host, and may themselves prefer others. No value includes vibrations, and the search can miss a lower site or chain. Between the cells of one glass, the activation energy of diffusion has a standard deviation of about 15%. The solution energy's is 0.06 eV for H in alloys and 0.2 eV in nitrides and carbides (of a typical 0.4 eV), 0.2 to 0.3 eV for N, O and F (about 10%), 0.3 to 0.4 eV for B, C and Cl (35 to 50%), and 0.2, 0.45 and 0.7 eV for He, S and Ar (about 20%). Br's is 0.7 eV, as large as its typical value. A smaller difference between two hosts may be chance. Its check against measurements missed. With zero-point terms, the main method's activation energies for H's hops in Pd–Si, Pd–Cu–Si and Fe–Ni–B were off by +32, +43 and −3%, or 26% on average, for a mark of 25% that was set beforehand. Four of those six measurements are of local hops, and against the two of long-range diffusion ours are about 50 and 80% too high. Near room temperature D was too low in all four glasses, by about 4 times (Fe–Ni–B), 30 (Pd–Si), several hundred or more (Ni–P) and 10⁵ (Ni–Zr, whose samples had less Zr and a few per cent of H). As effective barriers those are 34% too high on average, for the same mark, and their differences between the glasses were worse than a guess of none. In Pd–Si, r²SCAN's solution energy matched one that we derived from an isotherm, which is unsure by about 30%, while PBEsol's was 140% deeper and RPBE's about zero. The measured Fe–Ni glasses mostly had P or Mo too. A sample's H may fill its deepest sites, and against heavily loaded Ni–Zr and Ti–Ni our activation energies are about 70% higher."}, {"for": ["C", "N", "O", "F", "Cl"], "about": "Plane-wave PAW DFT in VASP 6.6.1, as means over periodic cells of 100 to 120 atoms that learned potentials quenched. The learned potential PET-MAD-S 1.6 mapped the guest's sites and hops. r²SCAN chose among them, and relaxed the lowest site and the highest saddle. PBEsol and RPBE are single points on those structures, scaled to their own volumes of the host, and may themselves prefer others. No value includes vibrations, and the search can miss a lower site or chain. Between the cells of one glass, the activation energy of diffusion has a standard deviation of about 15%. The solution energy's is 0.06 eV for H in alloys and 0.2 eV in nitrides and carbides (of a typical 0.4 eV), 0.2 to 0.3 eV for N, O and F (about 10%), 0.3 to 0.4 eV for B, C and Cl (35 to 50%), and 0.2, 0.45 and 0.7 eV for He, S and Ar (about 20%). Br's is 0.7 eV, as large as its typical value. A smaller difference between two hosts may be chance. This sort of case hasn't been checked against measurements. For H in metallic glasses, the same calculation mostly gave barriers that were too high, by 30 to 80%, and too low a D."}], "members": [{"member": "H", "r²SCAN": -0.49, "PBEsol": -0.6, "RPBE": -0.29}, {"member": "C", "note": "Its record lists doubts.", "r²SCAN": -1.79, "PBEsol": -1.72, "RPBE": -1.68}, {"member": "N", "note": "Its record lists doubts.", "r²SCAN": -3.04, "PBEsol": -3.19, "RPBE": -2.39}, {"member": "O", "note": "Its record lists doubts.", "r²SCAN": -4.06, "PBEsol": -4.03, "RPBE": -3.31}, {"member": "F", "note": "Its record lists doubts.", "r²SCAN": -2.51, "PBEsol": -2.2, "RPBE": -1.8}, {"member": "Cl", "note": "Its record lists doubts.", "PBEsol": 0.46, "RPBE": 1.16}]}, {"quantity": "the activation energy of permeation: the highest saddle on the lowest endless chain, from the element's gas (or diamond, or α-boron), in eV", "methods_and_checks": [{"for": ["H"], "about": "Plane-wave PAW DFT in VASP 6.6.1, as means over periodic cells of 100 to 120 atoms that learned potentials quenched. The learned potential PET-MAD-S 1.6 mapped the guest's sites and hops. r²SCAN chose among them, and relaxed the lowest site and the highest saddle. PBEsol and RPBE are single points on those structures, scaled to their own volumes of the host, and may themselves prefer others. No value includes vibrations, and the search can miss a lower site or chain. Between the cells of one glass, the activation energy of diffusion has a standard deviation of about 15%. The solution energy's is 0.06 eV for H in alloys and 0.2 eV in nitrides and carbides (of a typical 0.4 eV), 0.2 to 0.3 eV for N, O and F (about 10%), 0.3 to 0.4 eV for B, C and Cl (35 to 50%), and 0.2, 0.45 and 0.7 eV for He, S and Ar (about 20%). Br's is 0.7 eV, as large as its typical value. A smaller difference between two hosts may be chance. Its check against measurements missed. With zero-point terms, the main method's activation energies for H's hops in Pd–Si, Pd–Cu–Si and Fe–Ni–B were off by +32, +43 and −3%, or 26% on average, for a mark of 25% that was set beforehand. Four of those six measurements are of local hops, and against the two of long-range diffusion ours are about 50 and 80% too high. Near room temperature D was too low in all four glasses, by about 4 times (Fe–Ni–B), 30 (Pd–Si), several hundred or more (Ni–P) and 10⁵ (Ni–Zr, whose samples had less Zr and a few per cent of H). As effective barriers those are 34% too high on average, for the same mark, and their differences between the glasses were worse than a guess of none. In Pd–Si, r²SCAN's solution energy matched one that we derived from an isotherm, which is unsure by about 30%, while PBEsol's was 140% deeper and RPBE's about zero. The measured Fe–Ni glasses mostly had P or Mo too. A sample's H may fill its deepest sites, and against heavily loaded Ni–Zr and Ti–Ni our activation energies are about 70% higher."}, {"for": ["C", "N", "O", "F", "Cl"], "about": "Plane-wave PAW DFT in VASP 6.6.1, as means over periodic cells of 100 to 120 atoms that learned potentials quenched. The learned potential PET-MAD-S 1.6 mapped the guest's sites and hops. r²SCAN chose among them, and relaxed the lowest site and the highest saddle. PBEsol and RPBE are single points on those structures, scaled to their own volumes of the host, and may themselves prefer others. No value includes vibrations, and the search can miss a lower site or chain. Between the cells of one glass, the activation energy of diffusion has a standard deviation of about 15%. The solution energy's is 0.06 eV for H in alloys and 0.2 eV in nitrides and carbides (of a typical 0.4 eV), 0.2 to 0.3 eV for N, O and F (about 10%), 0.3 to 0.4 eV for B, C and Cl (35 to 50%), and 0.2, 0.45 and 0.7 eV for He, S and Ar (about 20%). Br's is 0.7 eV, as large as its typical value. A smaller difference between two hosts may be chance. This sort of case hasn't been checked against measurements. For H in metallic glasses, the same calculation mostly gave barriers that were too high, by 30 to 80%, and too low a D."}], "members": [{"member": "H", "r²SCAN": 0.1, "PBEsol": -0.02, "RPBE": 0.26}, {"member": "C", "note": "Its record lists doubts.", "r²SCAN": 0.83, "PBEsol": 0.86, "RPBE": 0.8}, {"member": "N", "note": "Its record lists doubts.", "r²SCAN": -0.48, "PBEsol": -0.62, "RPBE": -0.04}, {"member": "O", "note": "Its record lists doubts.", "r²SCAN": -2.03, "PBEsol": -2.07, "RPBE": -1.51}, {"member": "F", "note": "Its record lists doubts.", "r²SCAN": -0.86, "PBEsol": -0.67, "RPBE": -0.34}, {"member": "Cl", "note": "Its record lists doubts.", "r²SCAN": 3.15, "PBEsol": 2.79, "RPBE": 3.34}], "agreement": {"margin": 0.05, "all methods": {"on_each_member's_sign": {"agree": 4, "disagree": 0, "too_close_to_tell": 2}, "on_each_pair's_order": {"agree": 14, "disagree": 0, "too_close_to_tell": 1}}, "PBEsol against r²SCAN": {"on_each_member's_sign": {"agree": 5, "disagree": 0, "too_close_to_tell": 1}, "on_each_pair's_order": {"agree": 14, "disagree": 0, "too_close_to_tell": 1}, "mean_difference": -0.0733, "mean_absolute_difference_as_percent_of_the_mean_size": 11.8, "mean_absolute_difference_in_changes_between_members_as_percent_of_their_mean_size": 10.6}, "RPBE against r²SCAN": {"on_each_member's_sign": {"agree": 5, "disagree": 0, "too_close_to_tell": 1}, "on_each_pair's_order": {"agree": 15, "disagree": 0}, "mean_difference": 0.3, "mean_absolute_difference_as_percent_of_the_mean_size": 25.0, "mean_absolute_difference_in_changes_between_members_as_percent_of_their_mean_size": 12.9}}}, {"quantity": "the activation energy of diffusion: the highest saddle on the lowest endless chain, over the lowest site, in eV", "methods_and_checks": [{"for": ["H"], "about": "Plane-wave PAW DFT in VASP 6.6.1, as means over periodic cells of 100 to 120 atoms that learned potentials quenched. The learned potential PET-MAD-S 1.6 mapped the guest's sites and hops. r²SCAN chose among them, and relaxed the lowest site and the highest saddle. PBEsol and RPBE are single points on those structures, scaled to their own volumes of the host, and may themselves prefer others. No value includes vibrations, and the search can miss a lower site or chain. Between the cells of one glass, the activation energy of diffusion has a standard deviation of about 15%. The solution energy's is 0.06 eV for H in alloys and 0.2 eV in nitrides and carbides (of a typical 0.4 eV), 0.2 to 0.3 eV for N, O and F (about 10%), 0.3 to 0.4 eV for B, C and Cl (35 to 50%), and 0.2, 0.45 and 0.7 eV for He, S and Ar (about 20%). Br's is 0.7 eV, as large as its typical value. A smaller difference between two hosts may be chance. Its check against measurements missed. With zero-point terms, the main method's activation energies for H's hops in Pd–Si, Pd–Cu–Si and Fe–Ni–B were off by +32, +43 and −3%, or 26% on average, for a mark of 25% that was set beforehand. Four of those six measurements are of local hops, and against the two of long-range diffusion ours are about 50 and 80% too high. Near room temperature D was too low in all four glasses, by about 4 times (Fe–Ni–B), 30 (Pd–Si), several hundred or more (Ni–P) and 10⁵ (Ni–Zr, whose samples had less Zr and a few per cent of H). As effective barriers those are 34% too high on average, for the same mark, and their differences between the glasses were worse than a guess of none. In Pd–Si, r²SCAN's solution energy matched one that we derived from an isotherm, which is unsure by about 30%, while PBEsol's was 140% deeper and RPBE's about zero. The measured Fe–Ni glasses mostly had P or Mo too. A sample's H may fill its deepest sites, and against heavily loaded Ni–Zr and Ti–Ni our activation energies are about 70% higher."}, {"for": ["C", "N", "O", "F", "Cl"], "about": "Plane-wave PAW DFT in VASP 6.6.1, as means over periodic cells of 100 to 120 atoms that learned potentials quenched. The learned potential PET-MAD-S 1.6 mapped the guest's sites and hops. r²SCAN chose among them, and relaxed the lowest site and the highest saddle. PBEsol and RPBE are single points on those structures, scaled to their own volumes of the host, and may themselves prefer others. No value includes vibrations, and the search can miss a lower site or chain. Between the cells of one glass, the activation energy of diffusion has a standard deviation of about 15%. The solution energy's is 0.06 eV for H in alloys and 0.2 eV in nitrides and carbides (of a typical 0.4 eV), 0.2 to 0.3 eV for N, O and F (about 10%), 0.3 to 0.4 eV for B, C and Cl (35 to 50%), and 0.2, 0.45 and 0.7 eV for He, S and Ar (about 20%). Br's is 0.7 eV, as large as its typical value. A smaller difference between two hosts may be chance. This sort of case hasn't been checked against measurements. For H in metallic glasses, the same calculation mostly gave barriers that were too high, by 30 to 80%, and too low a D."}], "members": [{"member": "H", "r²SCAN": 0.59, "PBEsol": 0.59, "RPBE": 0.55}, {"member": "C", "note": "Its record lists doubts.", "r²SCAN": 2.62, "PBEsol": 2.58, "RPBE": 2.47}, {"member": "N", "note": "Its record lists doubts.", "r²SCAN": 2.56, "PBEsol": 2.57, "RPBE": 2.35}, {"member": "O", "note": "Its record lists doubts.", "r²SCAN": 2.02, "PBEsol": 1.97, "RPBE": 1.81}, {"member": "F", "note": "Its record lists doubts.", "r²SCAN": 1.65, "PBEsol": 1.53, "RPBE": 1.46}, {"member": "Cl", "note": "Its record lists doubts.", "r²SCAN": 2.46, "PBEsol": 2.33, "RPBE": 2.18}], "agreement": {"margin": 0.05, "all methods": {"on_each_member's_sign": {"agree": 6, "disagree": 0}, "on_each_pair's_order": {"agree": 14, "disagree": 0, "too_close_to_tell": 1}}, "PBEsol against r²SCAN": {"on_each_member's_sign": {"agree": 6, "disagree": 0}, "on_each_pair's_order": {"agree": 14, "disagree": 0, "too_close_to_tell": 1}, "mean_difference": -0.055, "mean_absolute_difference_as_percent_of_the_mean_size": 2.9, "mean_absolute_difference_in_changes_between_members_as_percent_of_their_mean_size": 8.0}, "RPBE against r²SCAN": {"on_each_member's_sign": {"agree": 6, "disagree": 0}, "on_each_pair's_order": {"agree": 15, "disagree": 0}, "mean_difference": -0.18, "mean_absolute_difference_as_percent_of_the_mean_size": 9.1, "mean_absolute_difference_in_changes_between_members_as_percent_of_their_mean_size": 10.5}}}]}